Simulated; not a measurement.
{"formula": "Li2UTa3N6", "space_group": "C2/m", "property": "band gap", "method": {"name": "HSE06, without phonons or spin–orbit coupling", "program": "dft", "known_error": "In our tests HSE06 left no gap in two magnets that are measured to have one of about 1 eV or more."}, "notes": ["The calculation keeps the crystal's symmetry, so it could miss a gap that needs orbitals or charges to order, or atoms to pair.", "The remaining notes are on the crystal's structure and ground state.", "A partly filled 5f shell has several states in r²SCAN, and a calculation can end in one that is up to 0.1 eV per atom above the lowest, with another gap and another ranking of the magnetic orders. In our tests, r²SCAN's volumes for metals with moments on uranium ran from 4% too small to 7% too large. In our tests against measurement, r²SCAN bound U₂N₃ too strongly, by 0.12 to 0.15 eV per atom, though it had UN's formation energy right.", "DFT can miss strong correlation in the 5f bands of uranium, so the real states at the Fermi level may be quite different."], "caution": "Some of these results are doubtful; see the notes after them.", "values": {"band_gap_eV": 0.0}, "structure": {"cell": {"a": 5.346, "b": 9.299, "c": 5.559, "beta": 107.84}, "sites": [["Li", "4g", 0, 0.3327, 0], ["U", "2a", 0, 0, 0], ["Ta", "2d", 0, 0.5, 0.5], ["Ta", "4h", 0, 0.1817, 0.5], ["N", "4i", 0.2345, 0, 0.7215], ["N", "8j", 0.2481, 0.3323, 0.7365]], "relaxed_in": "r²SCAN", "starting_structure": "a calculated one from the Alexandria database"}, "ground_state": {"method": "r²SCAN", "program": "dft", "energy_above_hull_meV_per_atom": 34, "band_gap_eV": 0.0, "band_gap_with_spin_orbit_eV": 0.0, "magnetic_order": "antiferromagnetic"}, "notes_on_the_results": {"notes": ["The moments change markedly in HSE06: one on U is 0.99 μB and has turned over, against 0.88 μB in r²SCAN.", "The remaining notes are on the crystal's structure and ground state.", "The ground state's moments on uranium are the spins alone, without the orbital moments that spin–orbit coupling brings. The real moments on uranium, and their order, may be quite different, and in many such metals they vanish.", "Only some starts reach its moments, and DFT often gives such a metal moments that the real one lacks, so this one's may not be real.", "Spin–orbit coupling takes the ground state's density of states at the Fermi level from 0.35 to 0.28 per eV per atom.", "Spin–orbit coupling takes the ground state's largest spin moment from 0.88 to 0.38 μB."]}, "run_times": {"this_property": ["HSE06 single point with band energies (24 atoms, 75 k-points, bands at 9 k-points, spin-polarised): 82 min on 16 vCPUs (Intel Xeon).", "HSE06 single point with band energies (24 atoms, 75 k-points, bands at 9 k-points, spin-polarised): 4.7 min on 32 vCPUs (AMD EPYC).", "PBEsol+U single point, 3 runs (24 atoms, 12 k-points, spin-polarised): 5 to 9 s each on 4 vCPUs (AMD EPYC), summing to 20 s.", "PBEsol+U search for the lowest filling of the orbitals (24 atoms, 12 k-points, spin-polarised, light settings): 61 s on 4 vCPUs (AMD EPYC).", "Together these used 24 vCPU-hours."]}}